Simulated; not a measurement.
{"material": "Hf0.5Zr0.5O2 with La on 3.12% of the cation sites and P on 3.12% of the cation sites, stress-free", "wanted": "its permittivity, stiffness and piezoelectric constants", "series": ["Hf0.5Zr0.5O2 with 1 La on cation sites and 1 X on cation sites, in a cell of 32 formula units, stress-free: the element X changes", "Hf0.5Zr0.5O2 with 1 X on cation sites and 1 P on cation sites, in a cell of 32 formula units, stress-free: the element X changes", "Fluorite oxides with 1 La on cation sites and 1 P on cation sites, in a cell of 32 formula units, stress-free: the host changes", "Hf0.5Zr0.5O2 with n La on cation sites and n P on cation sites, in a cell of 32 formula units, stress-free: the number n changes"], "method": "Plane-wave PAW DFT in our DFT code, at 0 K, in a neutral periodic cell of 32 formula units, Hf15Zr15LaPO64, with a smooth cutoff centred at 570 eV (510 in HSE06). Structures were searched with the learned potential PET-MAD, and relaxed on the forces of r²SCAN+rVV10. The cations are in one fixed quasi-random arrangement. The search for the tetragonal phase leans against forms in which Hf and Zr lose their eighth bond, so such a form can lie lower. The cell's edges are relaxed and its angles held, but for the monoclinic one. Values in r²SCAN, PBEsol, LDA and HSE06 are each relaxed again in that functional, on its own lattice. Gaps are between the last filled and the first empty level on four k-points that include Γ, after a search for lower electronic states. Optical permittivities and Born charges are by perturbation theory, on k-points that our DFT code refines. The ions' harmonic response, the stiffness and the Berry phases are by finite differences on the k-point (¼, ¼, ¼), and in HSE06 on those four points.", "definitions": "Permittivities are relative and at fixed strain, stiffnesses are at fixed field, and piezoelectric constants are the proper ones. All are those of one domain, with no part from moving walls, hopping defects or a change of phase. Axes 1, 2 and 3 are x, y and z, which lie along or near each cell's a, b and c. In the polar phase a is the long axis, and c points along the polarisation as counted from the fluorite structure. The tetragonal phase has a cell like the fluorite's, and its fourfold axis is that of its largest shift, which is usually a. d33f is along c, with the plane across it clamped. A mean is a third of the trace. The effective polar frequency is that at which one vibration with all the Born charges' strength would give the ions' part of the permittivity. The shifts are means along axis 3, for a field or a strain along it, and linearity is tested only there. Coordinations are Hoppe's effective ones.", "known_errors": ["Mean errors of r²SCAN+rVV10 against measurements at room temperature, with marks that were set beforehand: monoclinic and polar fluorites' static permittivity, 17% on 4 values (mark 25%); bulk yttria-stabilised zirconia's static permittivity, 21% on 4 values (mark 20%) and 44% on 1 change with doping, which misses; doped tetragonal and cubic films' static permittivity, 41% on 6 values (mark 25%), which misses; yttria-stabilised zirconia's optical permittivity, 9% on 1 value (mark 10%).", "For HfO2 and its alloys alone, the sizes were off by these amounts: static permittivity −31 to +145% (8 values).", "For ZrO2 and its alloys alone, the sizes were off by these amounts: static permittivity −11 to +27% (6 values); optical permittivity +9% (1 value).", "Laboratories differ by up to about half on these permittivities. Stiffnesses, piezoelectric constants, strained films and uncompensated vacancies weren't checked against measurements.", "Against denser k-meshes, in one or two doped cells, the semilocal permittivities, stiffnesses and e33 moved by 0.2% at most, and the shears' e by under 2%, but the one k-point splits tetragonal HfO2's two equal principal values by up to 6%.", "In 16 polar cells VASP, along our DFT code's patterns of shifts, differed on average by 2.9% in the ions' part of ε33, 3.7% in e33 and 0.6% in C33.", "In 3 doped hafnias, the standard deviation between two or three quasi-random arrangements was 0 to 2% in the monoclinic phase's mean static permittivity, 1 to 5% in the polar one's, 18 to 39% in the tetragonal one's and 7 to 43% in e33.", "In 5 doped zirconias, the standard deviation between two or three quasi-random arrangements was 0 to 1% in the monoclinic phase's mean static permittivity, 1 to 10% in the polar one's, 2 to 7% in the tetragonal one's and 3 to 32% in e33."], "doubts": ["Some of these results are doubtful; see the notes after them."], "phases": {"polar orthorhombic (Pca2₁)": {"mean_static_permittivity": {"r²SCAN+rVV10": 23.9, "r²SCAN": 24.8, "PBEsol": 25.4, "LDA": 23.8, "HSE06": 24.0}, "static_permittivity_11_22_33": {"r²SCAN+rVV10": [20.5, 25.6, 25.7], "r²SCAN": [21.0, 26.6, 26.9], "PBEsol": [21.8, 27.5, 26.8], "LDA": [20.6, 25.9, 25.0], "HSE06": [20.2, 25.6, 26.3]}, "mean_optical_permittivity": {"r²SCAN+rVV10": 4.81, "r²SCAN": 4.79, "PBEsol": 5.24, "LDA": 5.25, "HSE06": 4.47}, "e33_C_per_m2": {"r²SCAN+rVV10": -1.35, "r²SCAN": -1.25, "PBEsol": -1.24, "LDA": -1.44, "HSE06": -1.23}, "e31_C_per_m2": {"r²SCAN+rVV10": -1.61, "r²SCAN": -1.94, "PBEsol": -1.56, "LDA": -1.22, "HSE06": -2.05}, "e32_C_per_m2": {"r²SCAN+rVV10": -1.44, "r²SCAN": -1.52, "PBEsol": -1.4, "LDA": -1.31, "HSE06": -1.54}, "e15_C_per_m2": {"r²SCAN+rVV10": -0.15, "r²SCAN": -0.21, "PBEsol": -0.14, "LDA": -0.06, "HSE06": -0.24}, "e24_C_per_m2": {"r²SCAN+rVV10": 0.69, "r²SCAN": 0.66, "PBEsol": 0.73, "LDA": 0.77, "HSE06": 0.56}, "d33_pm_per_V": {"r²SCAN+rVV10": -2.0, "r²SCAN": -1.3, "PBEsol": -1.7, "LDA": -2.7, "HSE06": -1.2}, "d31_pm_per_V": {"r²SCAN+rVV10": -3.3, "r²SCAN": -5.0, "PBEsol": -3.4, "LDA": -1.6, "HSE06": -5.6}, "d32_pm_per_V": {"r²SCAN+rVV10": -2.0, "r²SCAN": -2.1, "PBEsol": -2.1, "LDA": -1.9, "HSE06": -2.0}, "d15_pm_per_V": {"r²SCAN+rVV10": -1.9, "r²SCAN": -3.0, "PBEsol": -1.9, "LDA": -0.7, "HSE06": -3.6}, "d24_pm_per_V": {"r²SCAN+rVV10": 8.3, "r²SCAN": 8.0, "PBEsol": 9.4, "LDA": 9.3, "HSE06": 6.6}, "d33f_pm_per_V": {"r²SCAN+rVV10": -3.83, "r²SCAN": -3.56, "PBEsol": -3.64, "LDA": -4.06, "HSE06": -3.45}, "C11_C22_C33_GPa": {"r²SCAN+rVV10": [339, 360, 358], "r²SCAN": [314, 356, 356], "PBEsol": [326, 345, 344], "LDA": [361, 363, 359], "HSE06": [306, 363, 363]}, "C23_C13_C12_GPa": {"r²SCAN+rVV10": [135, 115, 135], "r²SCAN": [132, 105, 123], "PBEsol": [131, 113, 131], "LDA": [140, 129, 149], "HSE06": [132, 99, 118]}, "C44_C55_C66_GPa": {"r²SCAN+rVV10": [86, 79, 115], "r²SCAN": [84, 72, 109], "PBEsol": [80, 74, 108], "LDA": [85, 83, 118], "HSE06": [86, 69, 108]}, "Hill_bulk_and_shear_moduli_GPa": {"r²SCAN+rVV10": [202, 99], "r²SCAN": [193, 96], "PBEsol": [196, 94], "LDA": [213, 100], "HSE06": [191, 96]}, "gap_eV": {"r²SCAN+rVV10": 4.28, "r²SCAN": 4.29, "PBEsol": 3.76, "LDA": 3.75, "HSE06": 5.46}, "lattice_constants_A": {"r²SCAN+rVV10": [5.272, 5.054, 5.1], "r²SCAN": [5.291, 5.066, 5.116], "PBEsol": [5.263, 5.048, 5.094], "LDA": [5.215, 5.009, 5.051], "HSE06": [5.282, 5.061, 5.11]}, "what_explains_them_in_r²SCAN+rVV10": {"volume_per_cation_site_A3": 33.97, "density_g_per_cm3": 8.003, "by_element": {"La": {"coordination": 6.8, "bond_A": 2.381, "bader_charge_e": 2.15, "mean_born_charge_e": 4.32, "shift_against_O_pm_per_MV_per_cm": 1.05, "shift_against_O_pm_per_percent_of_strain": -1.71}, "Hf": {"coordination": 6.6, "bond_A": 2.126, "bader_charge_e": 2.73, "mean_born_charge_e": 5.24, "shift_against_O_pm_per_MV_per_cm": 0.89, "shift_against_O_pm_per_percent_of_strain": -1.06}, "Zr": {"coordination": 6.5, "bond_A": 2.14, "bader_charge_e": 2.69, "mean_born_charge_e": 5.32, "shift_against_O_pm_per_MV_per_cm": 0.93, "shift_against_O_pm_per_percent_of_strain": -0.89}, "P": {"coordination": 4.0, "bond_A": 1.567, "bader_charge_e": 3.84, "mean_born_charge_e": 4.11, "shift_against_O_pm_per_MV_per_cm": -0.42, "shift_against_O_pm_per_percent_of_strain": -1.09}, "O": {"coordination": 3.2, "bond_A": 2.098, "bader_charge_e": -1.36, "mean_born_charge_e": -2.61}}, "largest_shear_stress_that_the_held_shape_leaves_GPa": 1.6, "anions'_mean_polar_shift_A": 0.256, "effective_polar_frequency_per_cm": 297, "ions'_part_of_the_permittivity_33": {"linear": 21.0, "between fields of ±1 MV/cm": 21.0}, "with_the_ions_clamped": {"e33_C_per_m2": 0.57, "C33_GPa": 429}, "ions'_part_of_e33_C_per_m2": {"linear": -1.92, "between strains of ±0.5%": -1.92}}}, "tetragonal (P4₂/nmc)": {"mean_static_permittivity": {"r²SCAN+rVV10": 42.5, "r²SCAN": 43.1, "PBEsol": 42.2, "LDA": 40.3, "HSE06": 37.6}, "static_permittivity's_principal_values": {"r²SCAN+rVV10": [22.1, 47.7, 57.5], "r²SCAN": [22.0, 51.6, 55.8], "PBEsol": [23.6, 47.6, 55.3], "LDA": [25.3, 45.9, 49.6], "HSE06": [21.9, 43.9, 47.0]}, "mean_optical_permittivity": {"r²SCAN+rVV10": 4.84, "r²SCAN": 4.81, "PBEsol": 5.27, "LDA": 5.3, "HSE06": 4.5}, "Hill_bulk_and_shear_moduli_GPa": {"r²SCAN+rVV10": [142, 39]}, "gap_eV": {"r²SCAN+rVV10": 4.68, "r²SCAN": 4.68, "PBEsol": 4.14, "LDA": 4.13, "HSE06": 5.86}, "lattice_constants_A": {"r²SCAN+rVV10": [5.206, 5.088, 5.082], "r²SCAN": [5.234, 5.099, 5.097], "PBEsol": [5.191, 5.082, 5.076], "LDA": [5.118, 5.044, 5.033], "HSE06": [5.217, 5.093, 5.09]}, "share_of_Hf_and_Zr_with_eight_bonds_of_those_that_vacancies_allow": {"r²SCAN+rVV10": 0.77, "r²SCAN": 0.6, "PBEsol": 0.73, "LDA": 0.97, "HSE06": 0.63}, "what_explains_them_in_r²SCAN+rVV10": {"volume_per_cation_site_A3": 33.65, "density_g_per_cm3": 8.079, "by_element": {"La": {"coordination": 7.8, "bond_A": 2.407, "bader_charge_e": 2.15, "mean_born_charge_e": 4.21, "shift_against_O_pm_per_MV_per_cm": 7.61}, "Hf": {"coordination": 6.4, "bond_A": 2.129, "bader_charge_e": 2.74, "mean_born_charge_e": 5.3, "shift_against_O_pm_per_MV_per_cm": 4.29}, "Zr": {"coordination": 6.6, "bond_A": 2.144, "bader_charge_e": 2.7, "mean_born_charge_e": 5.37, "shift_against_O_pm_per_MV_per_cm": 3.38}, "P": {"coordination": 4.0, "bond_A": 1.561, "bader_charge_e": 3.87, "mean_born_charge_e": 4.08, "shift_against_O_pm_per_MV_per_cm": -3.52}, "O": {"coordination": 3.1, "bond_A": 2.105, "bader_charge_e": -1.37, "mean_born_charge_e": -2.63}}, "largest_shear_stress_that_the_held_shape_leaves_GPa": 0.3, "anions'_mean_tetragonal_shift_along_a_b_c_A": [0.27, 0.09, 0.03], "effective_polar_frequency_per_cm": 213, "ions'_part_of_the_permittivity_33": {"linear": 52.0, "between fields of ±1 MV/cm": 86.1}}}, "monoclinic (P2₁/c)": {"mean_static_permittivity": {"r²SCAN+rVV10": 19.3, "r²SCAN": 19.9, "PBEsol": 20.2, "LDA": 19.0, "HSE06": 19.2}, "static_permittivity's_principal_values": {"r²SCAN+rVV10": [16.2, 20.2, 21.5], "r²SCAN": [16.8, 20.8, 22.2], "PBEsol": [17.0, 21.0, 22.5], "LDA": [15.9, 19.8, 21.2], "HSE06": [16.3, 19.9, 21.3]}, "mean_optical_permittivity": {"r²SCAN+rVV10": 4.65, "r²SCAN": 4.62, "PBEsol": 5.05, "LDA": 5.07, "HSE06": 4.32}, "Hill_bulk_and_shear_moduli_GPa": {"r²SCAN+rVV10": [162, 82]}, "gap_eV": {"r²SCAN+rVV10": 4.3, "r²SCAN": 4.32, "PBEsol": 3.75, "LDA": 3.75, "HSE06": 5.48}, "lattice_constants_A": {"r²SCAN+rVV10": [5.322, 5.151, 5.188], "r²SCAN": [5.355, 5.173, 5.184], "PBEsol": [5.319, 5.15, 5.18], "LDA": [5.258, 5.102, 5.148], "HSE06": [5.349, 5.176, 5.173]}, "what_explains_them_in_r²SCAN+rVV10": {"angles_deg": [90.0, 90.0, 98.4], "volume_per_cation_site_A3": 35.18, "density_g_per_cm3": 7.729, "by_element": {"La": {"coordination": 6.6, "bond_A": 2.353, "bader_charge_e": 2.15, "mean_born_charge_e": 4.27, "shift_against_O_pm_per_MV_per_cm": 0.74}, "Hf": {"coordination": 6.6, "bond_A": 2.125, "bader_charge_e": 2.72, "mean_born_charge_e": 5.22, "shift_against_O_pm_per_MV_per_cm": 0.62}, "Zr": {"coordination": 6.5, "bond_A": 2.135, "bader_charge_e": 2.68, "mean_born_charge_e": 5.23, "shift_against_O_pm_per_MV_per_cm": 0.6}, "P": {"coordination": 4.0, "bond_A": 1.56, "bader_charge_e": 3.85, "mean_born_charge_e": 4.14, "shift_against_O_pm_per_MV_per_cm": -0.21}, "O": {"coordination": 3.2, "bond_A": 2.096, "bader_charge_e": -1.36, "mean_born_charge_e": -2.58}}, "largest_shear_stress_that_the_held_shape_leaves_GPa": 1.7, "effective_polar_frequency_per_cm": 334, "ions'_part_of_the_permittivity_33": {"linear": 15.4, "between fields of ±1 MV/cm": 15.4}}}}, "changes": {"from": "Hf0.5Zr0.5O2, stress-free", "the polar phase's mean static permittivity": {"r²SCAN+rVV10": 1.0, "r²SCAN": 1.2, "PBEsol": 1.2, "LDA": 1.1, "HSE06": 1.3, "methods_agree_on_the_sign": "yes"}, "the polar phase's e33, in C/m²": {"r²SCAN+rVV10": 0.17, "r²SCAN": 0.12, "PBEsol": 0.2, "LDA": 0.17, "HSE06": 0.12, "methods_agree_on_the_sign": "yes"}, "the polar phase's d33 with its plane clamped, in pm/V": {"r²SCAN+rVV10": 0.05, "r²SCAN": -0.08, "PBEsol": 0.18, "LDA": 0.1, "HSE06": -0.13, "methods_agree_on_the_sign": "no"}, "the tetragonal phase's mean static permittivity": {"r²SCAN+rVV10": -17.7, "r²SCAN": -34.2, "PBEsol": -21.2, "LDA": -5.9, "HSE06": -25.3, "methods_agree_on_the_sign": "yes"}, "the monoclinic phase's mean static permittivity": {"r²SCAN+rVV10": 0.8, "r²SCAN": 1.1, "PBEsol": 0.8, "LDA": 0.5, "HSE06": 1.1, "methods_agree_on_the_sign": "yes"}}, "r²SCAN+rVV10_structure_of_the_polar_phase": {"cell_A": [[10.544, 0.0, 0.0], [0.0, 10.108, 0.0], [0.0, 0.0, 10.201]], "fractional_positions": {"La": "0.9906 0.0010 0.9925", "Hf": "0.9814 0.9895 0.5029; 0.0130 0.7567 0.2476; 0.9904 0.4827 0.4986; 0.0184 0.2533 0.7474; 0.7290 0.7683 0.4921; 0.7429 0.2607 0.5102; 0.5087 0.7541 0.7460; 0.5154 0.7606 0.2477; 0.4828 0.4873 0.0065; 0.4759 0.5023 0.4940; 0.5174 0.2541 0.7632; 0.2659 0.9883 0.2497; 0.2306 0.7494 0.9986; 0.2308 0.7591 0.4962; 0.2351 0.2588 0.0068", "Zr": "0.0165 0.7540 0.7432; 0.9814 0.4751 0.9994; 0.0166 0.2566 0.2574; 0.7641 0.9839 0.7459; 0.7632 0.9963 0.2533; 0.7375 0.7551 0.0068; 0.7662 0.4924 0.2545; 0.7331 0.2609 0.0041; 0.4872 0.9893 0.0030; 0.4853 0.9984 0.5056; 0.5179 0.2591 0.2601; 0.2649 0.9854 0.7560; 0.2688 0.4852 0.7526; 0.2627 0.4918 0.2498; 0.2397 0.2508 0.4993", "P": "0.7668 0.5393 0.7108", "O": "0.8619 0.8321 0.8642; 0.8788 0.8448 0.6171; 0.8647 0.8563 0.3732; 0.8733 0.8427 0.1297; 0.8974 0.5478 0.7861; 0.8093 0.5901 0.5705; 0.9327 0.5915 0.3271; 0.8142 0.5799 0.0616; 0.8893 0.3093 0.8924; 0.9037 0.3389 0.6106; 0.8634 0.3589 0.3772; 0.8839 0.3582 0.1341; 0.9347 0.0717 0.7745; 0.8092 0.0798 0.5562; 0.9349 0.0890 0.3241; 0.8068 0.0963 0.0856; 0.6140 0.8731 0.8743; 0.6289 0.8938 0.6228; 0.6126 0.8953 0.3753; 0.6328 0.8916 0.1266; 0.6850 0.6396 0.7878; 0.5647 0.6626 0.5636; 0.6826 0.6627 0.3189; 0.5683 0.6551 0.0713; 0.6006 0.3735 0.8983; 0.6866 0.4150 0.6727; 0.6184 0.3969 0.4005; 0.6304 0.3947 0.1413; 0.6809 0.1442 0.8320; 0.5740 0.1713 0.5828; 0.6821 0.1633 0.3325; 0.5629 0.1539 0.0856; 0.3652 0.8484 0.8750; 0.3824 0.8550 0.6249; 0.3646 0.8566 0.3762; 0.3870 0.8538 0.1253; 0.4333 0.5897 0.8269; 0.3143 0.5951 0.5729; 0.4314 0.5929 0.3176; 0.3155 0.5871 0.0711; 0.3623 0.3501 0.8760; 0.4062 0.3657 0.6299; 0.3653 0.3607 0.3774; 0.3819 0.3522 0.1284; 0.4315 0.0879 0.8263; 0.3243 0.0934 0.5840; 0.4302 0.0932 0.3316; 0.3163 0.0856 0.0735; 0.1256 0.8742 0.8649; 0.1305 0.8871 0.6238; 0.1122 0.8926 0.3753; 0.1440 0.8773 0.1313; 0.1667 0.6403 0.8245; 0.0655 0.6520 0.5709; 0.1806 0.6576 0.3228; 0.0593 0.6547 0.0658; 0.1198 0.3880 0.8748; 0.1450 0.3849 0.6256; 0.1171 0.3923 0.3780; 0.1323 0.4021 0.1259; 0.1737 0.1443 0.8388; 0.0767 0.1504 0.5664; 0.1875 0.1562 0.3256; 0.0795 0.1725 0.0919"}}, "notes_on_the_results": {"doubts": ["In r²SCAN+rVV10, r²SCAN, PBEsol and HSE06 the tetragonal cell has distorted with the cell's own period, and only 60 to 77% of the Hf and Zr that could have eight bonds keep them. That can halve its permittivity. The other methods are in a less distorted form.", "The tetragonal phase's ions don't respond linearly to fields of ±1 MV/cm in r²SCAN+rVV10, so its linear values may hold only for much smaller ones."]}, "run_times": ["one phase's search with PET-MAD, and its r²SCAN+rVV10 relaxations in our DFT code, 6 runs (96 atoms): 165 to 646 s each on 8 vCPUs (AMD EPYC, Intel Xeon).", "r²SCAN+rVV10 relaxations and responses to fields and strains, for 3 phases, in our DFT code (96 atoms): 4,378 s on 16 vCPUs (AMD EPYC).", "the phases relaxed again in r²SCAN, in our DFT code, with steps from PET-MAD (96 atoms): 507 s on 8 vCPUs (Intel Xeon).", "r²SCAN relaxations and responses to fields and strains, for 3 phases, in our DFT code (96 atoms): 6,142 s on 16 vCPUs (Intel Xeon).", "the phases relaxed again in PBEsol, in our DFT code, with steps from PET-MAD (96 atoms): 354 s on 8 vCPUs (Intel Xeon).", "PBEsol relaxations and responses to fields and strains, for 3 phases, in our DFT code (96 atoms): 1,386 s on 16 vCPUs (Intel Xeon).", "the phases relaxed again in LDA, in our DFT code, with steps from PET-MAD (96 atoms): 471 s on 8 vCPUs (Intel Xeon).", "LDA relaxations and responses to fields and strains, for 3 phases, in our DFT code (96 atoms): 1,381 s on 16 vCPUs (Intel Xeon).", "HSE06 relaxations and responses to fields and strains, for 3 phases, in our DFT code (96 atoms): 504 s on one H100."]}